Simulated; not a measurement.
{"film": "amorphous In–Ga oxide (In:Ga = 2:1)", "defect": "an oxygen vacancy", "method": "Plane-wave PAW DFT in VASP 6.6.1, with the potentials In_d, Ga_d_GW, Zn, O and H, at 450 eV, in a periodic amorphous cell of about 72 metal atoms, made self-consistent at the one k-point (¼, ¼, ¼). Each run begins with a rough one in PBEsol, which in a charged cell gives a BRMIX warning, as it starts from neutral atoms. Every run is a single point at a structure that r²SCAN relaxed in our DFT code, in a cell that a learned potential had quenched. A defect's structure is a minimum from a search about one site. It needn't be the lowest there, nor its charge the stable one. The cell has one defect for about 100 O, and a uniform background cancels any charge. Its O are matched to the perfect film's by the least movement, which also names any vacant site, and a distance from the defect is from the nearest of that site and its H. The O K edge is the absorption of X-rays by one O's 1s electron, in the dipole approximation, as the mean of three polarisations. The cell is made self-consistent, without spin, with a whole 1s electron or half of one taken from that O and from the cell, in the meta-GGA r²SCAN or LAK. With that density held, the empty levels are found at four special k-points. A line's energy is its level, plus the cost in total energy of the whole hole in the same functional, plus one constant for each method, which puts crystalline ZnO's highest peak at 537.6 eV, the median of seven published spectra, which span 1.1 eV. Lines are Gaussians, 1 eV wide at half height, and there are no vibrations or excitations of a second electron. Everything is for 528 to 548 eV. The edge is where the cross-section first reaches 0.25 Mb, the mean energy is weighted by it, and a peak is a maximum that stands out by 3% of the highest. An initial-state shift is the depth of r²SCAN's 1s level with no hole, less the mean in the perfect cell. For that, the levels of the half of the atoms that lie furthest from the defect are aligned with the perfect cell's. The O is the hydroxyl's, or at a vacancy the one within 4 Å whose level the vacancy changes most, up or down. It's compared with the O at the same site of the perfect film. A film's spectrum would be the mean over all its O. In, Ga and Zn count as bonded to O within 2.65, 2.35 and 2.5 Å, and to H within 2.45, 2.2 and 2.25, and H to O within 1.3.", "film's_making": "The film is modelled by 8 cubic, periodic and stoichiometric cells of 180 atoms, with no surface and no hydrogen of their own. A learned potential cooled each from a melt, at 10 K/ps from 1,900 to 700 K, at no pressure. r²SCAN relaxed the cells to zero pressure, though a cube keeps a shear stress of about 1 GPa, and aged them: it put a vacancy (neutral, and +2) or a proton at each O, or a hydride beside each metal atom, relaxed, undid that and relaxed again, and kept any form that was over 0.04 eV lower with no O–O or metal–metal bond. A wider search can still find lower ones. A sputtered or ALD film isn't made so, and its structure may differ.", "known_errors": "At three sites in r²SCAN with a whole hole, a 3×3×3 mesh in place of the four k-points changed the cross-section by 1% on average, and moved the edge and peaks by at most 0.1 eV, though a faint peak can come or go. No larger cell was tried, and no second code has repeated a spectrum.", "lab_check": "Six measured peaks of crystalline β-Ga₂O₃, In₂O₃ and Mg(OH)₂ were compared with our nearest ones. On the scale that we had fixed beforehand, from the highest peaks of ZnO and MgO, r²SCAN's with a whole hole were 1.0 eV off on average, or 30% of the peaks' spacing, which misses our bar of 15%. That matched different peaks of MgO, so after seeing the spectra we set the scale here on ZnO alone. On it the miss is 0.5 eV (15%) with a whole hole in either functional, which is no fresh test. Half a hole does as well on the oxides, but gives no separate first peak in the hydroxide. The heights weren't checked, and we found no measured spectrum of a film like these or of a defect.", "series": "O K edges: oxygen vacancies in amorphous In–Ga oxide (In:Ga = 2:1)", "cell": {"name": "cell 7, site 161", "atoms_with_no_defect": "In48 Ga24 O108", "side_Å": 13.21, "film's_density_g/cm³": 6.44}, "charge": "0", "metals_about_the_vacant_site_in_the_perfect_film": "In3", "atoms_within_4_Å_of_the_defect_or_described_below,_by_their_numbers_in_this_cell,_xyz_in_Å": "the vacant site: 0.00 0.00 0.00; In 9: -0.68 0.01 -1.50; In 35: 1.77 -0.78 -0.18; In 38: -0.34 0.49 2.20; O 171: 1.73 0.21 1.88; O 89: -2.06 -0.62 1.72; O 166: -1.25 2.04 -1.43; O 92: -1.07 2.49 1.71; O 167: -2.73 -0.91 -1.48; O 84: 1.87 -1.49 -2.19; O 161: -0.86 -3.13 -0.55; O 172: 1.59 -2.64 1.26; In 43: -2.53 -2.17 0.22; O 146: 3.05 1.15 -0.74; In 26: -0.37 3.43 -0.11; O 138: 0.06 -0.01 -3.45; O 122: -0.16 -1.23 3.66; O 90: 1.95 3.24 0.88", "about_this_form": ["In r²SCAN this form's highest filled level lies 0.3 to 0.7 eV under the conduction edge. "], "O": "atom 171", "is": "the most changed O within 4 Å", "neighbours_(and_how_many_O_each_metal_has)": "In at 2.11 Å (5 O), In at 2.12 Å (6 O), In at 2.29 Å (5 O), In at 2.57 Å (6 O)", "from_the_defect_Å": 2.57, "in_the_perfect_film": "In at 2.10 Å (6 O), In at 2.19 Å (6 O), In at 2.34 Å (6 O), In at 2.38 Å (6 O)", "moved_from_there_Å": 0.21, "initial-state_shift_in_r²SCAN_eV": 0.43, "of_which_the_change_from_the_perfect_film_eV": 0.37, "absorption_in_the_perfect_film": {"cross-section_in_Mb_at_every_0.5_eV_from_528_eV": {"r²SCAN, whole hole": "0.00 0.00 0.00 0.00 0.01 0.05 0.13 0.29 0.54 0.76 0.93 1.11 1.16 0.92 0.60 0.50 0.60 0.75 0.79 0.67 0.60 0.60 0.61 0.64 0.61 0.50 0.39 0.30 0.23 0.19 0.20 0.24 0.26 0.28 0.30 0.31 0.31 0.30 0.29 0.31 0.30", "r²SCAN, half a hole": "0.00 0.00 0.00 0.01 0.03 0.08 0.18 0.34 0.51 0.69 0.95 1.23 1.29 1.03 0.70 0.64 0.78 0.92 0.91 0.83 0.81 0.79 0.82 0.87 0.82 0.66 0.49 0.35 0.26 0.26 0.28 0.29 0.31 0.33 0.35 0.35 0.33 0.30 0.31 0.31 0.29", "LAK, whole hole": "0.00 0.00 0.00 0.00 0.02 0.06 0.14 0.30 0.54 0.75 0.91 1.09 1.15 0.95 0.65 0.53 0.58 0.70 0.71 0.59 0.55 0.56 0.57 0.61 0.59 0.49 0.38 0.30 0.23 0.19 0.20 0.24 0.27 0.28 0.30 0.31 0.31 0.30 0.29 0.30 0.30"}, "peaks_in_eV_(and_Mb)": {"r²SCAN, whole hole": "533.8 (1.17), 536.8 (0.80), 539.6 (0.64)", "r²SCAN, half a hole": "533.8 (1.31), 536.7 (0.93), 539.6 (0.87), 545.3 (0.35)", "LAK, whole hole": "533.9 (1.16), 536.8 (0.73), 539.6 (0.61)"}, "edge_eV": {"r²SCAN, whole hole": 531.4, "r²SCAN, half a hole": 531.24, "LAK, whole hole": 531.37}, "mean_energy_eV": {"r²SCAN, whole hole": 537.77, "r²SCAN, half a hole": 537.85, "LAK, whole hole": 537.75}}, "absorption_with_the_defect": {"cross-section_in_Mb_at_every_0.5_eV_from_528_eV": {"r²SCAN, whole hole": "0.00 0.00 0.00 0.00 0.01 0.06 0.21 0.50 0.84 1.00 0.91 0.77 0.75 0.72 0.63 0.60 0.69 0.78 0.74 0.63 0.58 0.55 0.50 0.49 0.53 0.52 0.41 0.32 0.25 0.21 0.21 0.23 0.25 0.27 0.28 0.29 0.32 0.32 0.30 0.32 0.34", "r²SCAN, half a hole": "0.00 0.00 0.00 0.01 0.05 0.13 0.31 0.61 0.88 0.98 1.02 0.99 0.91 0.76 0.68 0.74 0.90 0.96 0.88 0.80 0.76 0.68 0.63 0.70 0.74 0.63 0.48 0.36 0.28 0.26 0.27 0.29 0.30 0.30 0.32 0.34 0.34 0.31 0.31 0.33 0.34", "LAK, whole hole": "0.00 0.00 0.00 0.00 0.01 0.08 0.24 0.52 0.84 0.97 0.88 0.76 0.77 0.76 0.66 0.61 0.67 0.73 0.67 0.56 0.52 0.52 0.48 0.47 0.51 0.50 0.40 0.31 0.26 0.22 0.21 0.23 0.25 0.27 0.28 0.29 0.31 0.31 0.31 0.32 0.35"}, "peaks_in_eV_(and_Mb)": {"r²SCAN, whole hole": "532.5 (1.00), 536.6 (0.79), 540.2 (0.54)", "r²SCAN, half a hole": "533.0 (1.02), 536.4 (0.96), 539.9 (0.75), 545.6 (0.35)", "LAK, whole hole": "532.5 (0.97), 534.2 (0.78), 536.5 (0.73), 540.2 (0.52)"}, "edge_eV": {"r²SCAN, whole hole": 531.08, "r²SCAN, half a hole": 530.86, "LAK, whole hole": 531.02}, "mean_energy_eV": {"r²SCAN, whole hole": 537.68, "r²SCAN, half a hole": 537.61, "LAK, whole hole": 537.65}}, "change_from_the_perfect_film_eV": {"edge": {"r²SCAN, whole hole": -0.32, "r²SCAN, half a hole": -0.38, "LAK, whole hole": -0.35}, "mean energy": {"r²SCAN, whole hole": -0.1, "r²SCAN, half a hole": -0.24, "LAK, whole hole": -0.1}}, "run_times": ["r²SCAN ground state, with core levels and field gradients, in VASP, 2 runs (179 to 180 atoms): 745 to 849 s each on 16 vCPUs (AMD EPYC).", "r²SCAN single point with a core hole, and its absorption at that density, in VASP, 2 runs (179 to 180 atoms): 3,000 to 3,242 s each on 16 vCPUs (AMD EPYC, Intel Xeon).", "r²SCAN single point with half a core hole, and its absorption at that density, in VASP, 2 runs (179 to 180 atoms): 3,467 to 3,486 s each on 16 vCPUs (AMD EPYC, Intel Xeon).", "LAK single point with a core hole, and its absorption at that density, in VASP, 2 runs (179 to 180 atoms): 2,900 to 3,168 s each on 16 vCPUs (AMD EPYC, Intel Xeon).", "LAK ground state, with core levels and field gradients, in VASP, 2 runs (179 to 180 atoms): 754 to 942 s each on 16 vCPUs (AMD EPYC)."]}